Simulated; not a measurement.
{"series": "Monolayers of α-In₂Se₃'s type, with S–In–S–In–X from the bottom", "what_changes": "the element X", "about": "These values are gathered from the members' own records, and the series may have further members that aren't given here. A pair of members is compared in the methods that have both. The methods disagree on it if two put it in opposite orders, each by more than any stated margin, and it's otherwise too close to tell if one is within that margin. Signs are counted likewise. A percentage is null where the mean size is within the margin. Agreement between methods doesn't show that they're right.", "quantities": [{"quantity": "the size of the polarisation, in pC/m", "methods_and_checks": ["Plane-wave PAW DFT in VASP, for free-standing layers with static nuclei, each in its method's own structure. Any values in HSE06 or the RPA are instead single points on the r²SCAN+rVV10 structures. Each layer's type of structure is assumed, and it may never have been made in that form. The cell is hexagonal, with 5 atoms. In the polar form the planes are stacked as AbBcA from the bottom, so that the lower metal is fourfold and the upper one sixfold, and reversal swaps those. The polar shift is the middle anion's height over the metals' mean. A metal counts as sixfold if its second distance to that anion is under 1.38 times its first, unless both metals' are over 1.3 times and they have slid over 0.3 of the lattice constant from the stacking AbCaB. The barrier is the top of the path over the polar form, with that form's lattice held. Polarisations, energies and gaps weren't checked against measurements. r²SCAN+rVV10's polar displacements are 21% off those measured in bulk crystals."], "members": [{"member": "In₂S₂Se (S–In–S–In–Se from the bottom)", "note": "In r²SCAN+rVV10, r²SCAN, PBEsol and LDA another form lies lower. In LDA its path has a deeper well, and so a climb that is greater than the barrier. Its two polarities differ, and r²SCAN+rVV10's barrier back is 38 meV. In PBEsol and LDA its energies are single points with 18×18 k-points, which is finer than in most cases.", "r²SCAN+rVV10": 12.64, "r²SCAN": 12.46, "PBEsol": 11.18, "LDA": 11.54, "HSE06": 12.99}, {"member": "In₂S₃", "note": "In r²SCAN+rVV10, r²SCAN, PBEsol and LDA another form lies lower. In r²SCAN+rVV10, PBEsol and LDA its path has a deeper well, and so a climb that is greater than the barrier.", "r²SCAN+rVV10": 14.51, "r²SCAN": 14.35, "PBEsol": 13.28, "LDA": 13.56, "HSE06": 14.98}], "agreement": {"margin": 0.1, "all methods": {"on_each_member's_sign": {"agree": 2, "disagree": 0}, "on_each_pair's_order": {"agree": 1, "disagree": 0}}, "r²SCAN against r²SCAN+rVV10": {"on_each_member's_sign": {"agree": 2, "disagree": 0}, "on_each_pair's_order": {"agree": 1, "disagree": 0}, "mean_difference": -0.17, "mean_absolute_difference_as_percent_of_the_mean_size": 1.3, "mean_absolute_difference_in_changes_between_members_as_percent_of_their_mean_size": 1.1}, "PBEsol against r²SCAN+rVV10": {"on_each_member's_sign": {"agree": 2, "disagree": 0}, "on_each_pair's_order": {"agree": 1, "disagree": 0}, "mean_difference": -1.35, "mean_absolute_difference_as_percent_of_the_mean_size": 9.9, "mean_absolute_difference_in_changes_between_members_as_percent_of_their_mean_size": 12.3}, "LDA against r²SCAN+rVV10": {"on_each_member's_sign": {"agree": 2, "disagree": 0}, "on_each_pair's_order": {"agree": 1, "disagree": 0}, "mean_difference": -1.03, "mean_absolute_difference_as_percent_of_the_mean_size": 7.6, "mean_absolute_difference_in_changes_between_members_as_percent_of_their_mean_size": 8.0}, "HSE06 against r²SCAN+rVV10": {"on_each_member's_sign": {"agree": 2, "disagree": 0}, "on_each_pair's_order": {"agree": 1, "disagree": 0}, "mean_difference": 0.41, "mean_absolute_difference_as_percent_of_the_mean_size": 3.0, "mean_absolute_difference_in_changes_between_members_as_percent_of_their_mean_size": 6.4}}}, {"quantity": "the barrier to uniform reversal with the lattice held, in meV per cell", "methods_and_checks": ["Plane-wave PAW DFT in VASP, for free-standing layers with static nuclei, each in its method's own structure. Any values in HSE06 or the RPA are instead single points on the r²SCAN+rVV10 structures. Each layer's type of structure is assumed, and it may never have been made in that form. The cell is hexagonal, with 5 atoms. In the polar form the planes are stacked as AbBcA from the bottom, so that the lower metal is fourfold and the upper one sixfold, and reversal swaps those. The polar shift is the middle anion's height over the metals' mean. A metal counts as sixfold if its second distance to that anion is under 1.38 times its first, unless both metals' are over 1.3 times and they have slid over 0.3 of the lattice constant from the stacking AbCaB. The barrier is the top of the path over the polar form, with that form's lattice held. Polarisations, energies and gaps weren't checked against measurements. r²SCAN+rVV10's polar displacements are 21% off those measured in bulk crystals."], "members": [{"member": "In₂S₂Se (S–In–S–In–Se from the bottom)", "note": "In r²SCAN+rVV10, r²SCAN, PBEsol and LDA another form lies lower. In LDA its path has a deeper well, and so a climb that is greater than the barrier. Its two polarities differ, and r²SCAN+rVV10's barrier back is 38 meV. In PBEsol and LDA its energies are single points with 18×18 k-points, which is finer than in most cases.", "r²SCAN+rVV10": 36.99, "r²SCAN": 62.13, "PBEsol": 44.79, "LDA": 39.66, "HSE06": 87.15}, {"member": "In₂S₃", "note": "In r²SCAN+rVV10, r²SCAN, PBEsol and LDA another form lies lower. In r²SCAN+rVV10, PBEsol and LDA its path has a deeper well, and so a climb that is greater than the barrier.", "r²SCAN+rVV10": 24.6, "r²SCAN": 40.5, "PBEsol": 29.7, "LDA": 27.21, "HSE06": 52.44}], "agreement": {"margin": 0.5, "all methods": {"on_each_member's_sign": {"agree": 2, "disagree": 0}, "on_each_pair's_order": {"agree": 1, "disagree": 0}}, "r²SCAN against r²SCAN+rVV10": {"on_each_member's_sign": {"agree": 2, "disagree": 0}, "on_each_pair's_order": {"agree": 1, "disagree": 0}, "mean_difference": 20.5, "mean_absolute_difference_as_percent_of_the_mean_size": 66.6, "mean_absolute_difference_in_changes_between_members_as_percent_of_their_mean_size": 74.6}, "PBEsol against r²SCAN+rVV10": {"on_each_member's_sign": {"agree": 2, "disagree": 0}, "on_each_pair's_order": {"agree": 1, "disagree": 0}, "mean_difference": 6.45, "mean_absolute_difference_as_percent_of_the_mean_size": 20.9, "mean_absolute_difference_in_changes_between_members_as_percent_of_their_mean_size": 21.8}, "LDA against r²SCAN+rVV10": {"on_each_member's_sign": {"agree": 2, "disagree": 0}, "on_each_pair's_order": {"agree": 1, "disagree": 0}, "mean_difference": 2.64, "mean_absolute_difference_as_percent_of_the_mean_size": 8.6, "mean_absolute_difference_in_changes_between_members_as_percent_of_their_mean_size": 0.5}, "HSE06 against r²SCAN+rVV10": {"on_each_member's_sign": {"agree": 2, "disagree": 0}, "on_each_pair's_order": {"agree": 1, "disagree": 0}, "mean_difference": 39.0, "mean_absolute_difference_as_percent_of_the_mean_size": 126.6, "mean_absolute_difference_in_changes_between_members_as_percent_of_their_mean_size": 180.1}}}, {"quantity": "the energy with sixfold metals and the middle anion centred (AbCaB) over the polar form's, on that form's lattice, in meV per cell", "methods_and_checks": ["Plane-wave PAW DFT in VASP, for free-standing layers with static nuclei, each in its method's own structure. Any values in HSE06 or the RPA are instead single points on the r²SCAN+rVV10 structures. Each layer's type of structure is assumed, and it may never have been made in that form. The cell is hexagonal, with 5 atoms. In the polar form the planes are stacked as AbBcA from the bottom, so that the lower metal is fourfold and the upper one sixfold, and reversal swaps those. The polar shift is the middle anion's height over the metals' mean. A metal counts as sixfold if its second distance to that anion is under 1.38 times its first, unless both metals' are over 1.3 times and they have slid over 0.3 of the lattice constant from the stacking AbCaB. The barrier is the top of the path over the polar form, with that form's lattice held. Polarisations, energies and gaps weren't checked against measurements. r²SCAN+rVV10's polar displacements are 21% off those measured in bulk crystals."], "members": [{"member": "In₂S₂Se (S–In–S–In–Se from the bottom)", "note": "In r²SCAN+rVV10, r²SCAN, PBEsol and LDA another form lies lower. In LDA its path has a deeper well, and so a climb that is greater than the barrier. Its two polarities differ, and r²SCAN+rVV10's barrier back is 38 meV. In PBEsol and LDA its energies are single points with 18×18 k-points, which is finer than in most cases.", "r²SCAN+rVV10": 89.08, "r²SCAN": 152.73, "PBEsol": 86.1, "LDA": 55.25, "HSE06": 207.86}, {"member": "In₂S₃", "note": "In r²SCAN+rVV10, r²SCAN, PBEsol and LDA another form lies lower. In r²SCAN+rVV10, PBEsol and LDA its path has a deeper well, and so a climb that is greater than the barrier.", "r²SCAN+rVV10": 16.7, "r²SCAN": 77.23, "PBEsol": 15.71, "LDA": -12.18, "HSE06": 130.22}], "agreement": {"margin": 0.5, "all methods": {"on_each_member's_sign": {"agree": 1, "disagree": 1}, "on_each_pair's_order": {"agree": 1, "disagree": 0}}, "r²SCAN against r²SCAN+rVV10": {"on_each_member's_sign": {"agree": 2, "disagree": 0}, "on_each_pair's_order": {"agree": 1, "disagree": 0}, "mean_difference": 62.1, "mean_absolute_difference_as_percent_of_the_mean_size": 117.4, "mean_absolute_difference_in_changes_between_members_as_percent_of_their_mean_size": 4.3}, "PBEsol against r²SCAN+rVV10": {"on_each_member's_sign": {"agree": 2, "disagree": 0}, "on_each_pair's_order": {"agree": 1, "disagree": 0}, "mean_difference": -1.99, "mean_absolute_difference_as_percent_of_the_mean_size": 3.8, "mean_absolute_difference_in_changes_between_members_as_percent_of_their_mean_size": 2.7}, "LDA against r²SCAN+rVV10": {"on_each_member's_sign": {"agree": 1, "disagree": 1}, "on_each_pair's_order": {"agree": 1, "disagree": 0}, "mean_difference": -31.4, "mean_absolute_difference_as_percent_of_the_mean_size": 59.3, "mean_absolute_difference_in_changes_between_members_as_percent_of_their_mean_size": 6.8}, "HSE06 against r²SCAN+rVV10": {"on_each_member's_sign": {"agree": 2, "disagree": 0}, "on_each_pair's_order": {"agree": 1, "disagree": 0}, "mean_difference": 116.0, "mean_absolute_difference_as_percent_of_the_mean_size": 219.6, "mean_absolute_difference_in_changes_between_members_as_percent_of_their_mean_size": 7.3}}}, {"quantity": "the polar shift, in Å", "methods_and_checks": ["Plane-wave PAW DFT in VASP, for free-standing layers with static nuclei, each in its method's own structure. Any values in HSE06 or the RPA are instead single points on the r²SCAN+rVV10 structures. Each layer's type of structure is assumed, and it may never have been made in that form. The cell is hexagonal, with 5 atoms. In the polar form the planes are stacked as AbBcA from the bottom, so that the lower metal is fourfold and the upper one sixfold, and reversal swaps those. The polar shift is the middle anion's height over the metals' mean. A metal counts as sixfold if its second distance to that anion is under 1.38 times its first, unless both metals' are over 1.3 times and they have slid over 0.3 of the lattice constant from the stacking AbCaB. The barrier is the top of the path over the polar form, with that form's lattice held. Polarisations, energies and gaps weren't checked against measurements. r²SCAN+rVV10's polar displacements are 21% off those measured in bulk crystals."], "members": [{"member": "In₂S₂Se (S–In–S–In–Se from the bottom)", "note": "In r²SCAN+rVV10, r²SCAN, PBEsol and LDA another form lies lower. In LDA its path has a deeper well, and so a climb that is greater than the barrier. Its two polarities differ, and r²SCAN+rVV10's barrier back is 38 meV. In PBEsol and LDA its energies are single points with 18×18 k-points, which is finer than in most cases.", "r²SCAN+rVV10": 0.391, "r²SCAN": 0.391, "PBEsol": 0.406, "LDA": 0.406}, {"member": "In₂S₃", "note": "In r²SCAN+rVV10, r²SCAN, PBEsol and LDA another form lies lower. In r²SCAN+rVV10, PBEsol and LDA its path has a deeper well, and so a climb that is greater than the barrier.", "r²SCAN+rVV10": 0.377, "r²SCAN": 0.378, "PBEsol": 0.391, "LDA": 0.39}], "agreement": {"margin": 0.01, "all methods": {"on_each_member's_sign": {"agree": 2, "disagree": 0}, "on_each_pair's_order": {"agree": 1, "disagree": 0}}, "r²SCAN against r²SCAN+rVV10": {"on_each_member's_sign": {"agree": 2, "disagree": 0}, "on_each_pair's_order": {"agree": 1, "disagree": 0}, "mean_difference": 0.0005, "mean_absolute_difference_as_percent_of_the_mean_size": 0.1, "mean_absolute_difference_in_changes_between_members_as_percent_of_their_mean_size": 7.1}, "PBEsol against r²SCAN+rVV10": {"on_each_member's_sign": {"agree": 2, "disagree": 0}, "on_each_pair's_order": {"agree": 1, "disagree": 0}, "mean_difference": 0.0145, "mean_absolute_difference_as_percent_of_the_mean_size": 3.8, "mean_absolute_difference_in_changes_between_members_as_percent_of_their_mean_size": 7.1}, "LDA against r²SCAN+rVV10": {"on_each_member's_sign": {"agree": 2, "disagree": 0}, "on_each_pair's_order": {"agree": 1, "disagree": 0}, "mean_difference": 0.014, "mean_absolute_difference_as_percent_of_the_mean_size": 3.6, "mean_absolute_difference_in_changes_between_members_as_percent_of_their_mean_size": 14.3}}}, {"quantity": "the gap, in eV", "methods_and_checks": ["Plane-wave PAW DFT in VASP, for free-standing layers with static nuclei, each in its method's own structure. Any values in HSE06 or the RPA are instead single points on the r²SCAN+rVV10 structures. Each layer's type of structure is assumed, and it may never have been made in that form. The cell is hexagonal, with 5 atoms. In the polar form the planes are stacked as AbBcA from the bottom, so that the lower metal is fourfold and the upper one sixfold, and reversal swaps those. The polar shift is the middle anion's height over the metals' mean. A metal counts as sixfold if its second distance to that anion is under 1.38 times its first, unless both metals' are over 1.3 times and they have slid over 0.3 of the lattice constant from the stacking AbCaB. The barrier is the top of the path over the polar form, with that form's lattice held. Polarisations, energies and gaps weren't checked against measurements. r²SCAN+rVV10's polar displacements are 21% off those measured in bulk crystals."], "members": [{"member": "In₂S₂Se (S–In–S–In–Se from the bottom)", "note": "In r²SCAN+rVV10, r²SCAN, PBEsol and LDA another form lies lower. In LDA its path has a deeper well, and so a climb that is greater than the barrier. Its two polarities differ, and r²SCAN+rVV10's barrier back is 38 meV. In PBEsol and LDA its energies are single points with 18×18 k-points, which is finer than in most cases.", "r²SCAN+rVV10": 0.896, "r²SCAN": 0.92, "PBEsol": 0.513, "PBEsol with spin–orbit coupling": 0.387, "LDA": 0.452, "HSE06": 1.279}, {"member": "In₂S₃", "note": "In r²SCAN+rVV10, r²SCAN, PBEsol and LDA another form lies lower. In r²SCAN+rVV10, PBEsol and LDA its path has a deeper well, and so a climb that is greater than the barrier.", "r²SCAN+rVV10": 1.622, "r²SCAN": 1.616, "PBEsol": 1.179, "PBEsol with spin–orbit coupling": 1.177, "LDA": 1.138, "HSE06": 2.081}], "agreement": {"margin": 0.02, "all methods": {"on_each_member's_sign": {"agree": 2, "disagree": 0}, "on_each_pair's_order": {"agree": 1, "disagree": 0}}, "r²SCAN against r²SCAN+rVV10": {"on_each_member's_sign": {"agree": 2, "disagree": 0}, "on_each_pair's_order": {"agree": 1, "disagree": 0}, "mean_difference": 0.009, "mean_absolute_difference_as_percent_of_the_mean_size": 1.2, "mean_absolute_difference_in_changes_between_members_as_percent_of_their_mean_size": 4.1}, "PBEsol against r²SCAN+rVV10": {"on_each_member's_sign": {"agree": 2, "disagree": 0}, "on_each_pair's_order": {"agree": 1, "disagree": 0}, "mean_difference": -0.413, "mean_absolute_difference_as_percent_of_the_mean_size": 32.8, "mean_absolute_difference_in_changes_between_members_as_percent_of_their_mean_size": 8.3}, "PBEsol with spin–orbit coupling against r²SCAN+rVV10": {"on_each_member's_sign": {"agree": 2, "disagree": 0}, "on_each_pair's_order": {"agree": 1, "disagree": 0}, "mean_difference": -0.477, "mean_absolute_difference_as_percent_of_the_mean_size": 37.9, "mean_absolute_difference_in_changes_between_members_as_percent_of_their_mean_size": 8.8}, "LDA against r²SCAN+rVV10": {"on_each_member's_sign": {"agree": 2, "disagree": 0}, "on_each_pair's_order": {"agree": 1, "disagree": 0}, "mean_difference": -0.464, "mean_absolute_difference_as_percent_of_the_mean_size": 36.9, "mean_absolute_difference_in_changes_between_members_as_percent_of_their_mean_size": 5.5}, "HSE06 against r²SCAN+rVV10": {"on_each_member's_sign": {"agree": 2, "disagree": 0}, "on_each_pair's_order": {"agree": 1, "disagree": 0}, "mean_difference": 0.421, "mean_absolute_difference_as_percent_of_the_mean_size": 33.4, "mean_absolute_difference_in_changes_between_members_as_percent_of_their_mean_size": 10.5}}}]}